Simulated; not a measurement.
{"formula": "YMgTl", "space_group": "P-62m", "property": "Bader charges", "method": {"name": "r²SCAN, with Bader's analysis of the density", "program": "our DFT code", "known_error": "In our tests on over 100 crystals, our DFT code's and VASP's mean charges of an element differed by 0.01 e in the median, and by about 0.3 e at most, in perchlorates, where our DFT code's match a calculation with all the electrons."}, "notes": ["Sites are numbered by element in the order of the structure's list, and are given only where an element's atoms differ by 0.05 e or more.", "A Bader charge is not an oxidation state: in a salt it's usually smaller, and in an alloy it also counts how the atoms share the space.", "Our own script averages the atoms' charges, and gives any maximum of the density on a bond between two like atoms of a non-metal or metalloid to those atoms.", "Electrons between the atoms, as in an electride, count as an atom's unless the density has a maximum there.", "The values leave out spin–orbit coupling."], "structure": {"cell": {"a": 7.539, "c": 4.63}, "sites": [["Y", "3f", 0.429, 0, 0], ["Mg", "3g", 0.7571, 0, 0.5], ["Tl", "1a", 0, 0, 0], ["Tl", "2d", "1/3", "2/3", 0.5]], "relaxed_in": "r²SCAN", "starting_structure": "a measured one from the Crystallography Open Database"}, "values": {"mean_charges_e": {"Y": 1.56, "Mg": 1.37, "Tl": -2.93}, "charges_of_unlike_sites_e": {"Tl1": -3.14, "Tl2": -2.83}, "mean_basin_volumes_Å3": {"Y": 18.8, "Mg": 8.5, "Tl": 48.6}}, "ground_state": {"method": "r²SCAN", "program": "our DFT code", "energy_above_hull_meV_per_atom": 0, "magnetic_order": "none"}, "run_times": {"this_property": ["Our DFT code, r²SCAN single point with Bader charges (9 atoms, 539 k-points): 31 s on 4 vCPUs (AMD EPYC)."]}}